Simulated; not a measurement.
{"formula": "BaSnNb2O8", "space_group": "C2/m", "property": "relaxed structure and formation energy", "method": {"name": "r²SCAN", "program": "dft", "known_error": "On oxides and halides in our tests, it missed measured formation enthalpies by 0.07 eV per atom and volumes by 1% on average. Its competing phases and elements may have used any of our builds. Put on one zero, their energies agreed within 0.13 meV per atom in nine of ten, but about one magnetic run in fifty ended in another state."}, "notes": ["The values with spin–orbit coupling rest on a further run, with no atom moved. All the others leave it out.", "The hull is built from a list of measured and predicted phases of these elements, in the same method. Most of those were relaxed by a learned potential and then loosely by DFT, which in a few left the potential's cell as it was.", "In our tests the cohesive energies of 22 transition metals missed by 0.4 eV per atom on average, and a compound carries its elements' errors in proportion.", "A label such as O1 counts that element's sites, in the structure's order.", "Our list of phases has no other structure of this formula, so none was compared.", "In a wide-gap oxide of Ti, V, Nb, Ta, Mo or W, the gap in r²SCAN is typically 0 to 15% below the measured edge of absorption, by our tests."], "structure": {"cell": {"a": 8.953, "b": 5.999, "c": 7.74, "beta": 92.52}, "sites": [["Ba", "2a", 0, 0, 0], ["Sn", "2c", 0, 0, 0.5], ["Nb", "4i", 0.3717, 0, 0.7093], ["O", "4i", 0.2243, 0, 0.5373], ["O", "4i", 0.2998, 0, 0.9209], ["O", "8j", -0.0141, 0.2365, 0.6925]], "relaxed_in": "r²SCAN", "before_relaxation": {"source": "a calculated one from the Open Quantum Materials Database", "space_group": "C2/m", "cell": {"a": 8.423, "b": 6.012, "c": 7.679, "beta": 95.54}, "sites": [["Ba", "2a", 0, 0, 0], ["Sn", "2c", 0, 0, 0.5], ["Nb", "4i", 0.39, 0, 0.7138], ["O", "4i", 0.2407, 0, 0.5174], ["O", "4i", 0.3135, 0, 0.9271], ["O", "8j", 0.0109, 0.2348, 0.6998]]}}, "values": {"formation_energy_eV_per_atom": -2.684, "energy_above_hull_meV_per_atom": 124, "cohesive_energy_eV_per_atom": 6.09, "band_gap_eV": 4.73, "gap_is_direct": false, "least_direct_gap_eV": 4.93, "density_g_per_cm3": 4.56, "volume_Å3_per_atom": 17.3, "magnetic_order": "none", "formation_energy_with_spin_orbit_eV_per_atom": -2.682, "band_gap_with_spin_orbit_eV": 4.73, "least_direct_gap_with_spin_orbit_eV": 4.93, "dimensions_of_bonding": 3, "is_polar": false, "nearest_neighbours_Å": {"Nb–O": 1.79, "Sn–O": 2.02, "Ba–O": 2.77}, "neighbours": {"Ba": "10 O (4 at 2.77, 2 at 2.78 and 4 at 3.53 Å) [2 more O at 4.18 Å]", "Sn": "6 O (2 at 2.02 and 4 at 2.07 Å) [SnO₆ octahedron, angles 87 to 93°]", "Nb": "4 O (1 at 1.79, 1 at 1.83 and 2 at 1.89 Å) [NbO₄ tetrahedron, angles 106 to 114°]", "O1": "1 Nb at 1.83 Å and 1 Sn at 2.02 Å (Nb–O–Sn 142°)", "O2": "1 Nb at 1.79 Å and 3 Ba (1 at 2.78 and 2 at 3.53 Å)", "O3": "1 Nb at 1.89 Å, 1 Sn at 2.07 Å (Nb–O–Sn 132°) and 1 Ba at 2.77 Å"}, "shortest_distances_of_other_pairs_Å": {"Sn–Nb": 3.62, "Ba–Sn": 3.87, "Ba–Nb": 3.89}, "lowest_mixture_of_other_formulas": [{"formula": "BaNb2O6", "space_group": "P2_1/c", "share_of_atoms": 0.75, "formation_energy_eV_per_atom": -3.121, "structure_is_from": "the Materials Project"}, {"formula": "SnO2", "space_group": "P4_2/mnm", "share_of_atoms": 0.25, "formation_energy_eV_per_atom": -1.869, "structure_is_from": "the Materials Project"}], "energy_above_that_mixture_meV_per_atom": 124}, "notes_on_the_results": {"notes": ["DFT reaches this structure both by itself and after a learned potential has taken the relaxation's first steps. No distortion of lower symmetry was looked for, except any that an order of spins or orbitals brings, so the crystal may be unstable against one.", "Through its 10 O, Ba shares edges with 6 Ba, 2 Sn and 4 Nb, and corners with 2 Nb. Through its 6 O, Sn shares edges with 2 Ba, and corners with 6 Nb. Through its 4 O, Nb shares edges with 2 Ba, and corners with 1 Ba and 3 Sn.", "The formation energy is relative to bcc Ba, grey Sn, bcc Nb and O₂ molecules.", "No moments survive from a start with parallel spins.", "The band gap is indirect, from the zone-boundary point k = (1, 0, 0) to a point near k = (0.07, 0.53, 0.24). The least direct gap lies at the zone-boundary point k = (0.5, 0.5, 0). Here k is in the reciprocal axes of the conventional cell."]}, "run_times": {"relaxation_and_ground_state": ["The learned potential PET-MAD, first guess at the structure, which DFT may not use (12 atoms): 10 s on 4 vCPUs (AMD EPYC).", "r²SCAN single point, 4 runs (12 atoms): from 6 s (36 k-points) to 19 s (192 k-points) on 4 vCPUs (AMD EPYC), summing to 54 s.", "r²SCAN relaxation, 3 runs (12 atoms): from 9 s (36 k-points, 2 steps) to 15 s (36 k-points, 7 steps) on 4 vCPUs (AMD EPYC), summing to 37 s.", "r²SCAN single point with band energies (12 atoms, 48 k-points, bands at 88 k-points): 9 s on 16 vCPUs (AMD EPYC).", "r²SCAN single point with band energies, 2 runs (12 atoms, 48 k-points): 8 s (bands at 15 k-points) and 12 s (bands at 58 k-points) on 4 vCPUs (AMD EPYC).", "r²SCAN+SOC single point with band energies (12 atoms, 36 k-points, bands at 11 k-points): 8 s on 16 vCPUs (AMD EPYC).", "Together these used 13 vCPU-minutes."]}}